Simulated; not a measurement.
{"formula": "FeH3C4PO4", "space_group": "Cc", "property": "refractive index and optical absorption", "method": {"name": "r²SCAN+rVV10 by independent particles, moved to HSE06's gap, without excitons, local fields, phonons or spin–orbit coupling", "program": "dft"}, "notes": ["The onsets rest on HSE06's gap, which is too narrow in such crystals, and leave out excitons, which lower a real edge and so take back much of that error, or reverse it. In our two tests, that gap lay 0.3 and 0.4 eV above the measured edge of absorption.", "Coordinates of k are in the reciprocal axes of the conventional cell.", "The remaining notes are on the crystal's structure and ground state.", "In a crystal of molecules, the gap in r²SCAN+rVV10 was typically 35 to 45% narrower than by G₀W₀ in our tests."], "caution": "Some of these results are doubtful; see the notes after them.", "structure": {"cell": {"a": 11.562, "b": 6.78, "c": 9.061, "beta": 106.83}, "sites": [["Fe", "4a", 0, 0.1693, 0], ["H", "4a", 0.1412, 0.1979, 0.7535], ["H", "4a", 0.2504, 0.3089, 0.972], ["H", "4a", 0.2303, -0.0044, 0.9341], ["C", "4a", 0.0892, 0.298, 0.1635], ["C", "4a", 0.3756, 0.3326, 0.5754], ["C", "4a", 0.4219, 0.1897, 0.3376], ["C", "4a", 0.4955, 0.4092, 0.983], ["P", "4a", 0.1601, 0.1682, 0.9119], ["O", "4a", 0.1468, 0.3836, 0.2692], ["O", "4a", 0.2943, 0.3355, 0.6241], ["O", "4a", 0.3695, 0.0983, 0.2321], ["O", "4a", 0.4913, 0.2397, 0.9733]], "relaxed_in": "r²SCAN+rVV10", "starting_structure": "a measured one from the Crystallography Open Database"}, "values": {"refractive_index_at_long_wavelengths": 1.84, "electronic_permittivity": 3.39, "refractive_index_at_589_nm": 1.89, "refractive_index_at_589_nm_by_polarisation": {"at 22° from a": 1.86, "at 39° from c": 1.9, "along b": 1.9}, "birefringence_at_long_wavelengths": 0.032, "birefringence_at_589_nm": 0.04, "abbe_number": 25, "onset_of_direct_absorption_at_1_per_μm_eV": 4.87, "onset_above_band_gap_eV": 0.05, "onset_of_direct_absorption_at_10_per_μm_eV": 5.14, "direct_absorption_at_589_nm_per_μm": 0, "efficiency_of_an_ideal_solar_cell_0.5_μm_thick_by_direct_absorption_percent": 0.0}, "ground_state": {"method": "r²SCAN+rVV10", "program": "dft", "energy_above_hull_meV_per_atom": 545, "magnetic_order": "none"}, "notes_on_the_results": {"notes": ["The shift to HSE06's gap, of 1.14 eV, is probably set by d or f levels. It would then be false for the other transitions, and this spectrum far from the real one.", "Every transition is moved up by 1.14 eV, which makes the least direct gap 4.86 eV, as in HSE06. The band gap in HSE06 is 4.82 eV, and without phonons nothing is absorbed between the two.", "The transition across r²SCAN+rVV10's least direct gap, at a point near k = (0.74, 0, −0.26), is weak: its Kane energy 2|p|²/m is 0.03 eV, as a mean over polarisations. That is summed over the 2 transitions within about 0.03 eV of the lowest. The first transition at that point whose mean Kane energy is 1 eV or more lies 0.89 eV higher.", "The polarisations' onsets lie close together: their spread, from where one reaches 1 per μm to where all do, is 0.01 eV.", "Up to 12 eV, the mean ε₂, smoothed by 0.1 eV, has peaks of 7.0 at 5.7 eV, 5.8 at 8.0 eV, 1.5 at 9.4 eV and 3.2 at 10.8 eV.", "If this gap lies between the filled and the empty d levels of Fe, HSE06 may overstate it, since in pyrite it sets such levels over 1 eV farther apart than GW does (Zhang and Jiang, 2021, Front. Chem. 9, 747972). The onsets would then be too high, and the index too low.", "The remaining notes are on the crystal's structure and ground state.", "Its volume ends 7% smaller than in the measured structure from which it began. The calculation leaves out thermal and zero-point expansion."], "on_the_method": {"known_error": "In our test on pyrite, in which so large a shift was set by d levels, this method put the edge of absorption over 1 eV too high."}}, "run_times": {"this_property": ["HSE06 single point with band energies (26 atoms, 18 k-points, bands at 7 k-points): 26 s on 16 vCPUs (AMD EPYC).", "r²SCAN+rVV10 single point with independent-particle optics (26 atoms, 48 k-points, 149 bands, k·p interpolation between the k-points): 25 s on 16 vCPUs (AMD EPYC).", "r²SCAN+rVV10 single point with independent-particle optics (26 atoms, 48 k-points, 1 k-point for the optics, 54 empty bands): 30 s on 16 vCPUs (AMD EPYC).", "Together these used 22 vCPU-minutes."]}}